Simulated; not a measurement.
{"formula": "SmNbO4", "space_group": "C2/c", "property": "effective masses", "method": {"name": "r²SCAN without spin–orbit coupling or phonons, as the bare bands' conductivity masses, averaged over each edge's carriers at 300 K", "program": "Our DFT code and BoltzTraP2 26.3.1", "known_error": "We have no test with 4f electrons in the core, and in our tests against HSE06 with spin–orbit coupling, r²SCAN's mean masses were 8% off for the electrons of 12 semiconductors and 13% off for the holes of nine, which were mostly too light."}, "notes": ["A carrier's mass is the harmonic mean over directions.", "The distance to the next band is the least at one k-point, among the states within 0.1 eV of the edge.", "Real 4f levels, which are left out, can lie within the gap, and then take the place of a band edge.", "Coordinates of k are in the reciprocal axes of the conventional cell.", "The remaining notes are on the crystal's structure and ground state.", "Sm is calculated as trivalent, with its 4f electrons held in the core, so their moment and levels are left out. Its PAW file is pslibrary's, regenerated with an added f projector that was set by agreement with VASP.", "The gap in r²SCAN is usually too narrow, but the 4f levels that are left out, above all Pr's and Tb's, can really lie inside a wide gap, and make the real one narrower still."], "structure": {"cell": {"a": 7.204, "b": 11.203, "c": 5.151, "beta": 131.66}, "sites": [["Sm", "4e", 0, 0.1285, 0.25], ["Nb", "4e", 0, 0.6075, 0.25], ["O", "8f", 0.1553, 0.2916, 0.6604], ["O", "8f", 0.2437, 0.4671, 0.1927]], "relaxed_in": "r²SCAN", "starting_structure": "a calculated one from the Materials Project"}, "values": {"electron_mass_mₑ": 1.6, "electron_masses_by_direction_mₑ": {"at 12° from c": 1.0, "at 12° from the normal to the bc plane": 1.9, "along b": 2.5}, "electron_density_of_states_mass_mₑ": 2.5, "effective_density_of_conduction_states_at_300_K_per_cm3": 9.7e+19, "conduction_bottom_at": "zone-boundary point k = (0, 1, 0)", "distance_to_the_next_conduction_band_eV": 0.03, "hole_mass_mₑ": 2.1, "hole_masses_by_direction_mₑ": {"at 10° from the normal to the ab plane": 1.3, "at 10° from a": 2.0, "along b": 6.9}, "hole_density_of_states_mass_mₑ": 2.7, "effective_density_of_valence_states_at_300_K_per_cm3": 1.1e+20, "valence_top_at": "Γ", "distance_to_the_next_valence_band_eV": 0.1}, "ground_state": {"method": "r²SCAN", "program": "our DFT code", "energy_above_hull_meV_per_atom": 0, "magnetic_order_without_4f_moments": "none"}, "run_times": {"this_property": ["Our DFT code, r²SCAN single point with band energies, 5 runs (12 atoms, 60 k-points): from 6 s (bands at 305 k-points) to 11 s (bands at 320 k-points) on 16 vCPUs (AMD EPYC), summing to 39 s.", "BoltzTraP2, band interpolation and Boltzmann transport (12 atoms, 7 bands, 631 irreducible k-points): 9 s on 4 vCPUs (AMD EPYC).", "Together these used 11 vCPU-minutes."]}}